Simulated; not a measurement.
{"formula": "LiCaMnH8", "space_group": "I-4", "property": "refractive index and optical absorption", "method": {"name": "r²SCAN by independent particles, moved to HSE06's gap, without excitons, local fields, phonons or spin–orbit coupling", "program": "dft", "known_error": "In our tests on 54 crystals with direct gaps over 1.2 eV, it missed the refractive index measured below the gap by 3% on average, while Abbe numbers were about a quarter too high, and absorption near the edge was often only half the measured."}, "notes": ["The onsets share the error of HSE06's gap. In our tests on eight compounds of Cr, Fe, Co or Ni without moments, HSE06's gap was always wider than the measured one, by 0.5 to 2.3 eV, about as much as it lay above plain r²SCAN's.", "Coordinates of k are in the reciprocal axes of the conventional cell.", "The remaining notes are on the crystal's structure and ground state.", "The gap in r²SCAN is typically 20 to 30% too narrow, by our tests."], "structure": {"cell": {"a": 5.135, "c": 6.954}, "sites": [["Li", "2a", 0, 0, 0], ["Ca", "2b", 0, 0, 0.5], ["Mn", "2c", 0, 0.5, 0.25], ["H", "8g", 0.0976, 0.3697, 0.0659], ["H", "8g", 0.2031, 0.7238, 0.2034]], "relaxed_in": "r²SCAN", "starting_structure": "a calculated one, made by putting other elements into a structure from the Materials Project or the Crystallography Open Database and relaxing it with the learned potential PET-OMat"}, "values": {"refractive_index_at_long_wavelengths": 1.9, "electronic_permittivity": 3.62, "refractive_index_at_589_nm": 1.94, "refractive_index_at_589_nm_by_polarisation": {"across c": 1.94, "along c": 1.96}, "birefringence_at_long_wavelengths": 0.021, "birefringence_at_589_nm": 0.02, "abbe_number": 32, "onset_of_direct_absorption_at_1_per_μm_eV": 4.05, "onset_above_band_gap_eV": 0.43, "onset_of_direct_absorption_at_10_per_μm_eV": 5.88, "direct_absorption_at_589_nm_per_μm": 0, "efficiency_of_an_ideal_solar_cell_0.5_μm_thick_by_direct_absorption_percent": 0.0}, "ground_state": {"method": "r²SCAN", "program": "dft", "energy_above_hull_meV_per_atom": 20, "magnetic_order": "none"}, "notes_on_the_results": {"notes": ["Every transition is moved up by 1.64 eV, which makes the least direct gap 3.99 eV, as in HSE06. The band gap in HSE06 is 3.62 eV, and without phonons nothing is absorbed between the two.", "The transition across r²SCAN's least direct gap, at the zone-boundary point k = (0.5, 0.5, 0), is forbidden or nearly so: its Kane energy 2|p|²/m is under 0.01 eV. No transition at that point up to 3.0 eV higher has a mean Kane energy of 1 eV.", "Some polarisation reaches 1 per μm at 4.03 eV, and at 4.21 eV all of them do, a spread of 0.18 eV. By axis, it is first reached at 4.21 eV across c and 4.03 eV along c.", "Up to 11 eV, the mean ε₂, smoothed by 0.1 eV, has peaks of 6.7 at 8.0 eV and 6.6 at 9.1 eV."]}, "run_times": {"this_property": ["HSE06 single point with band energies (11 atoms, 5×5×5 k-mesh, bands at 4 k-points): 7 s on 16 vCPUs (AMD EPYC).", "r²SCAN single point with independent-particle optics (11 atoms, 192 k-points, 48-point k-mesh for the optics, 53 bands, k·p interpolation between the k-points): 30 s on 4 vCPUs (AMD EPYC).", "r²SCAN single point with independent-particle optics (11 atoms, 192 k-points, 1 k-point for the optics, 25 empty bands): 9 s on 4 vCPUs (AMD EPYC).", "Together these used 4.5 vCPU-minutes."]}}